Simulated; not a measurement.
{"property": "binding energies and charge levels of a defect pair", "host": "rutile GeO₂", "formula": "GeO2", "space_group": "P4_2/mnm", "defect": "F on a site of O next to a vacancy of O", "symbol": "F_O–v_O", "method": "The defects' values and the gaps are calculated by DFT, and not measured. The main ones are the hybrid HSE06's, with PBE0's and r²SCAN's beside them where those were obtained. The program is the DFT code, a plane-wave PAW code, at 420 eV, with one mean-value k-point in each supercell. In every functional the cell is held at r²SCAN's lattice, and the host's sites and the distances between them are r²SCAN's. At each charge r²SCAN relaxed many starts in the small cell (sites, bonds made or broken, spins and random moves), and the best of those in the main cell. HSE06 then relaxed the best few at the charges that might be stable, with further starts where a carrier might settle on one atom. PBE0, whose gap is wider, relaxed HSE06's lowest states again. Charged cells have Kumagai and Oba's correction (Phys. Rev. B 89, 195205), by our own code, with the static permittivity. Band edges are the perfect crystal's in the same functional, a hybrid's from a coarse mesh plus r²SCAN's change to a fine one, and they aren't shifted to the measured gap. As a check of the size, r²SCAN's lowest structures were relaxed again in the large cell. There is no spin–orbit coupling, dispersion term or vibrational energy. Each run's spin is collinear and fixed. Open shells with no net spin were tried only on dangling bonds in a covalent crystal, or where some moments had turned over by themselves. Holes on separate anions were mostly tried only with parallel spins, so their net spin is undecided.", "known_error": "Against 60 measured levels of pairs, most of them in Si and none a deep one in an oxide, this method's HSE06 missed by 0.09 eV on average and by at most 0.42, so close levels or spins may be in the wrong order, and 14 of the 60 came out metastable or at or beyond a band's edge. Against 18 measured binding energies HSE06 missed by 0.21 eV on average and by at most 0.74, nearly always binding too strongly. Other functionals' values weren't checked against measurements. Levels in wide-gap oxides and nitrides are probably less sure, since they move with the share of exact exchange. The large cell moved about 95% of r²SCAN's levels and bindings by 0.09 eV or less, though it tends to move a layered host's further. Searching 61 defects again, with three times the random moves, found a lower state in HSE06 for 5 of them, by 0.2 to 0.5 eV, and at 7 of 183 stable charges.", "definitions": "The two parts are nearest neighbours of their kinds of site, and an interstitial lies beside its partner or on an atom beside it. A binding energy is the separate parts' energy less the pair's, so it's positive where they attract. At a fixed charge the parts share it in the cheapest way that their counted states allow, which may leave a hole (h⁺) or an electron (e⁻) to the crystal. At a given Fermi level each has its own stable charge, and electrons come and go at that level. A neutral defect is the lowest of its neutral state and its charged ones with their carriers given to the crystal, at the band's edge or self-trapped. Each charge has the lowest sites, shape and spin that were found for it, so a level may join states on unlike sites. Levels are thermodynamic. Stable charges, structures and unlabelled values are HSE06's. A level at or just beyond an edge is of a localised state, and may lie inside the real gap, above all where HSE06's is too narrow. Another functional's values are for the same charges, from its own valence band, and may lie outside its own gap. They're left out where no such state was obtained in it, or its lowest isn't counted. A state isn't counted if a carrier has over 30% of its weight spread on the far half of the atoms, so shallow, hydrogen-like levels are missing, and such a donor or acceptor shows as charged across the gap. Nor is one in which the host breaks down at an extreme charge, by joining its anions with more holes than the parts bring or by further atoms leaving their sites, though most that have a milder charge's shape do count, as do most pairs with v_O at +2. Such states weren't searched in full. A state's energy is its cell's less the perfect cell's, with its electrons exchanged at the valence band's top and no reservoir for its atoms. Its nearest atoms are in Å from its middle. An atom's moment is the spin in its share of the cell, which can be a neighbour's dangling bond's. A small v is a vacancy.", "notes_with_values_in_HSE06_unless_they_name_another_method": [], "band_gap_eV": {"HSE06": 3.74, "PBE0": 4.47, "r2SCAN": 2.52}, "binding_energies": {"at_fixed_charge": [{"reaction": "F_O(+1) + v_O(+2) → F_O–v_O(+3)", "binding_eV": {"HSE06": -0.48, "PBE0": -0.48, "r2SCAN": -0.47, "r2SCAN_in_the_large_cell": -0.46}}, {"reaction": "F_O(+1) + v_O(0) → F_O–v_O(+1)", "binding_eV": {"HSE06": 0.49, "PBE0": 0.49, "r2SCAN": 0.48, "r2SCAN_in_the_large_cell": 0.52}}, {"reaction": "F_O(+1) + v_O(0) + e⁻ → F_O–v_O(0)", "binding_eV": {"HSE06": 0.57}}], "by_fermi_level_in_HSE06": [{"fermi_level": "the valence band's top", "reaction": "F_O(+1) + v_O(+2) → F_O–v_O(+3)", "binding_eV": {"HSE06": -0.48}}, {"fermi_level": "mid-gap", "reaction": "F_O(+1) + v_O(+2) → F_O–v_O(+3)", "binding_eV": {"HSE06": -0.48}}, {"fermi_level": "the conduction band's bottom", "reaction": "F_O(+1) + v_O(0) + e⁻ → F_O–v_O(0)", "binding_eV": {"HSE06": 0.57}}], "between_neutral_defects_in_HSE06": {"binding_eV": {"HSE06": 0.57}, "with_their_carriers_in_the_crystal": ["F_O(+1)"]}, "further_apart_in_r2SCAN": {"charge": 3, "about": "Some pairings beyond nearest neighbours, on the nearest pair's kinds of site, each relaxed once at its spin, with no search. A negative energy means that it's bound more strongly.", "pairings": [{"sites_apart_Å": 3.76, "energy_above_the_nearest_pair_eV": {"r2SCAN": 0.54}}, {"sites_apart_Å": 3.82, "energy_above_the_nearest_pair_eV": {"r2SCAN": 0.81}}, {"sites_apart_Å": 4.3, "energy_above_the_nearest_pair_eV": {"r2SCAN": -0.04}}, {"sites_apart_Å": 4.41, "energy_above_the_nearest_pair_eV": {"r2SCAN": -0.07}}, {"sites_apart_Å": 4.41, "energy_above_the_nearest_pair_eV": {"r2SCAN": -0.03}}]}}, "stable_charges_in_HSE06": [3, 1, 0], "charge_transition_levels": [{"transition": "(+3/+1)", "above_valence_band_eV": {"HSE06": 2.14, "PBE0": 2.54, "r2SCAN": 1.16, "r2SCAN_in_the_large_cell": 1.18}, "below_conduction_band_in_HSE06_eV": 1.6}, {"transition": "(+1/0)", "above_valence_band_eV": {"HSE06": 3.66, "PBE0": 4.06, "r2SCAN": 2.75, "r2SCAN_in_the_large_cell": 2.79}, "below_conduction_band_in_HSE06_eV": 0.08}], "levels_of_metastable_charges_between": [{"transition": "(+3/+2)", "above_valence_band_eV": {"HSE06": 2.46, "r2SCAN": 1.42}, "below_conduction_band_in_HSE06_eV": 1.28}, {"transition": "(+2/+1)", "above_valence_band_eV": {"HSE06": 1.83, "r2SCAN": 0.89}, "below_conduction_band_in_HSE06_eV": 1.91}], "levels_at_or_just_beyond_an_edge_in_HSE06": [{"transition": "(0/-1)", "above_valence_band_eV": {"HSE06": 3.95, "r2SCAN": 2.96}, "below_conduction_band_in_HSE06_eV": -0.21}], "parts_alone": {"F_O": {"stable_charges_in_HSE06": [1], "charge_transition_levels": []}, "v_O": {"stable_charges_in_HSE06": [2, 0], "charge_transition_levels": [{"transition": "(+2/0)", "above_valence_band_eV": {"HSE06": 2.63, "PBE0": 3.02, "r2SCAN": 1.64, "r2SCAN_in_the_large_cell": 1.67}, "below_conduction_band_in_HSE06_eV": 1.11}], "levels_of_metastable_charges_between": [{"transition": "(+2/+1)", "above_valence_band_eV": {"HSE06": 2.74, "PBE0": 3.14, "r2SCAN": 1.69, "r2SCAN_in_the_large_cell": 1.75}, "below_conduction_band_in_HSE06_eV": 1.0}, {"transition": "(+1/0)", "above_valence_band_eV": {"HSE06": 2.52, "PBE0": 2.9, "r2SCAN": 1.58, "r2SCAN_in_the_large_cell": 1.6}, "below_conduction_band_in_HSE06_eV": 1.22}]}}, "states": [{"method": "HSE06", "charge": 3, "stable_for_fermi_levels_eV": [0.0, 2.14], "net_spin_μB": 0, "structure": "One F lies on a 3-fold site of O, with 3 Ge at 2.01 to 2.06 Å and 3 O at 2.40 to 2.62 Å. A 3-fold site of O is empty, 3.20 Å from the F.", "energy_eV": {"HSE06": 321.472}, "of_which_Kumagai_Oba_correction_eV": 0.991, "nearest_atoms": ["F 0.87 1.35 0.00", "Ge -0.07 2.29 -1.51", "Ge -0.07 2.29 1.51", "Ge 2.30 -0.13 0.00", "Ge 0.09 -2.32 1.59", "Ge 0.09 -2.32 -1.59", "Ge -2.39 0.20 0.00", "O 0.70 -2.91 0.00", "O -0.85 3.02 0.00", "O -2.98 -0.87 1.38", "O -2.98 -0.87 -1.38", "O -1.30 0.81 -1.38", "O -1.30 0.81 1.38", "O 1.27 -0.85 -1.40", "O 1.27 -0.85 1.40", "O -1.36 -3.48 -1.43", "O 3.01 0.83 -1.41", "O 3.01 0.83 1.41", "O -1.36 -3.48 1.43"], "next_state_found": {"method": "HSE06", "higher_by_eV": {"HSE06": 0.1}, "net_spin_μB": 0, "structure": "One F lies on a 3-fold site of O, with 3 Ge at 2.01 to 2.12 Å and 3 O at 2.41 to 2.58 Å. A 3-fold site of O is empty, 2.65 Å from the F."}}, {"method": "HSE06", "charge": 2, "stable_for_fermi_levels_eV": null, "net_spin_μB": 1, "structure": "One F lies on a 3-fold site of O, with 3 Ge at 1.97 to 2.10 Å and 1 O at 2.42 Å. A 3-fold site of O is empty, 2.95 Å from the F. Its largest moments, in μB, are 0.37 on Ge.", "energy_eV": {"HSE06": 323.927}, "of_which_Kumagai_Oba_correction_eV": 0.394}, {"method": "HSE06", "charge": 1, "stable_for_fermi_levels_eV": [2.14, 3.66], "net_spin_μB": 0, "structure": "One F lies on a 3-fold site of O, with 3 Ge at 1.87 to 2.10 Å. A 3-fold site of O is empty, 2.63 Å from the F.", "energy_eV": {"HSE06": 325.755}, "of_which_Kumagai_Oba_correction_eV": 0.076, "nearest_atoms": ["F 0.93 -0.93 0.00", "Ge -0.18 0.18 -1.40", "Ge -0.17 0.18 1.40", "Ge 2.25 -2.25 0.00", "Ge -2.42 2.42 0.00", "O 1.30 -3.01 1.43", "O 3.01 -1.30 1.43", "O 1.30 -3.01 -1.43", "O 3.01 -1.30 -1.43", "O -1.40 3.08 1.39", "O -3.08 1.40 1.39", "O -3.08 1.40 -1.40", "O -1.40 3.08 -1.40"], "next_state_found": {"method": "HSE06", "higher_by_eV": {"HSE06": 0.25}, "net_spin_μB": 0, "structure": "One F lies on a 3-fold site of O, with 3 Ge at 1.96 to 2.18 Å and 1 O at 2.41 Å. A 3-fold site of O is empty, 2.95 Å from the F."}}, {"method": "HSE06", "charge": 0, "stable_for_fermi_levels_eV": [3.66, 3.74], "net_spin_μB": 1, "structure": "One F lies on a 3-fold site of O, with 3 Ge at 1.82 to 2.19 Å. A 3-fold site of O is empty, 2.65 Å from the F. Its largest moments, in μB, are 0.27 on Ge and 0.27 on Ge.", "energy_eV": {"HSE06": 329.419}, "of_which_Kumagai_Oba_correction_eV": 0, "nearest_atoms": ["F -0.94 0.94 0.00", "Ge 0.24 -0.24 1.42", "Ge 0.24 -0.24 -1.42", "Ge -2.22 2.22 0.00", "Ge 2.41 -2.41 0.00", "O -3.00 1.29 1.43", "O -3.00 1.29 -1.43", "O -1.29 3.00 1.43", "O -1.29 3.00 -1.43", "O 3.09 -1.40 -1.40", "O 1.40 -3.09 -1.40", "O 1.40 -3.09 1.40", "O 3.09 -1.40 1.40"]}, {"method": "HSE06", "charge": -1, "stable_for_fermi_levels_eV": null, "net_spin_μB": 0, "structure": "One F lies 0.31 Å from a 3-fold site of O, with 2 Ge at 1.78 to 2.13 Å. A 3-fold site of O is empty, 2.73 Å from the F. Of the host's other atoms, these have drawn together: Ge–Ge from 3.43 to 2.52 Å. Of the host's other atoms, these have drawn apart: O–Ge from 1.88 to 2.77 Å.", "energy_eV": {"HSE06": 333.366}, "of_which_Kumagai_Oba_correction_eV": 0.191}, {"method": "HSE06", "charge": -2, "stable_for_fermi_levels_eV": null, "net_spin_μB": 1, "structure": "One F lies 0.32 Å from a 3-fold site of O, with 2 Ge at 1.77 to 2.24 Å. A 3-fold site of O is empty, 2.73 Å from the F. Of the host's other atoms, these have drawn together: Ge–Ge from 3.43 to 2.67 Å. Of the host's other atoms, these have drawn apart: Ge–O from 1.88 to 2.49 Å. Its largest moments, in μB, are 0.22 on Ge and 0.19 on Ge.", "energy_eV": {"HSE06": 337.964}, "of_which_Kumagai_Oba_correction_eV": 0.623}], "search": {"charges_tried": [-3, -2, -1, 0, 1, 2, 3], "r2SCAN_relaxations_in_the_small_cell": 393, "r2SCAN_relaxations_in_the_main_cell": 47, "HSE06_relaxations": 16}, "host_crystal": {"lattice": "relaxed in r²SCAN", "primitive_cell_Å": ["0.0000 0.0000 2.8698", "4.4105 0.0000 0.0000", "0.0000 4.4105 0.0000"], "atoms_Å": ["Ge 0.0000 0.0000 0.0000", "Ge 2.2052 2.2052 1.4349", "O 1.3496 1.3496 0.0000", "O 3.0609 3.0609 0.0000", "O 0.8556 3.5549 1.4349", "O 3.5549 0.8556 1.4349"], "static_permittivity_in_r2SCAN_xx_yy_zz": [14.1, 14.1, 10.4], "supercells": {"small": {"atoms": 84, "nearest_image_Å": 9.7}, "main": {"atoms": 144, "nearest_image_Å": 12.3, "matrix": [[3, 0, 2], [-3, 2, 0], [-3, 0, 2]], "k_point": [0.23, -0.23, 0.25]}, "large": {"atoms": 360, "nearest_image_Å": 16.4}}}, "run_times": ["search of many r²SCAN relaxations, four at a time, in the small cell, 12 runs (83 to 84 atoms): 713 to 1,173 s each on 16 vCPUs (AMD EPYC, Intel Xeon).", "r²SCAN relaxation, in the main cell, 53 runs: 38 to 181 s each on 8 vCPUs (AMD EPYC, Intel Xeon).", "HSE06 band edges, in the primitive cell (6 atoms): 9 s on 32 vCPUs (AMD EPYC).", "r²SCAN band edges, in the primitive cell, 2 runs (6 atoms): 5 to 11 s each on 32 vCPUs (AMD EPYC).", "HSE06 relaxation, in the main cell, 17 runs: 5 to 14 s each on one H100.", "r²SCAN relaxation, in the large cell, 4 runs: 5 to 11 s each on one H100.", "PBE0 relaxation, in the main cell, 4 runs: 5 to 7 s each on one H100.", "PBE0 band edges, in the primitive cell (6 atoms): 12 s on 32 vCPUs (AMD EPYC)."]}